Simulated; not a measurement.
{"formula": "Ba2Pd5Cu5", "space_group": "Pmmm", "property": "electric field gradients and quadrupole couplings", "method": {"name": "r²SCAN", "program": "our DFT code", "known_error": "In our tests on 74 crystals, 83 quadrupole couplings of various elements lay typically 10% from the measured ones, and within 25% four times in five, though small ones can be far off."}, "notes": ["The gradients are for atoms at rest. Vzz is the tensor's principal value of largest size. A coupling is the size of eQVzz/h, for the isotope's tabulated quadrupole moment Q (Stone, IAEA, INDC(NDS)-0833, 2021). A site's number counts its element's sites in the structure's order."], "caution": "Some of these results are doubtful; see the notes after them.", "values": {"sites": {"Ba1": {"Vzz_1e21_V_per_m2": 9.14, "asymmetry": 0.24, "isotope": "137Ba", "quadrupole_coupling_size_MHz": 52.2, "highest_NQR_line_MHz": 26.3}, "Ba2": {"Vzz_1e21_V_per_m2": 10.2, "asymmetry": 0.05, "isotope": "137Ba", "quadrupole_coupling_size_MHz": 58.5, "highest_NQR_line_MHz": 29.3}, "Pd1": {"Vzz_1e21_V_per_m2": 10.2, "asymmetry": 0.79, "isotope": "105Pd", "quadrupole_coupling_size_MHz": 162, "highest_NQR_line_MHz": 44.5}, "Pd2": {"Vzz_1e21_V_per_m2": -9.07, "asymmetry": 0.3, "isotope": "105Pd", "quadrupole_coupling_size_MHz": 145, "highest_NQR_line_MHz": 42.7}, "Pd3": {"Vzz_1e21_V_per_m2": -7.13, "asymmetry": 0.14, "isotope": "105Pd", "quadrupole_coupling_size_MHz": 114, "highest_NQR_line_MHz": 34.0}, "Cu1": {"Vzz_1e21_V_per_m2": 6.1, "asymmetry": 0.38, "Vzz_axis": "along b", "isotope": "63Cu", "quadrupole_coupling_size_MHz": 32.5, "highest_NQR_line_MHz": 16.6}, "Cu2": {"Vzz_1e21_V_per_m2": 5.63, "asymmetry": 0.41, "Vzz_axis": "at 87° to its shortest bond (to Pd)", "isotope": "63Cu", "quadrupole_coupling_size_MHz": 29.9, "highest_NQR_line_MHz": 15.4}}}, "structure": {"cell": {"a": 4.242, "b": 5.306, "c": 9.534}, "sites": [["Ba", "1a", 0, 0, 0], ["Ba", "1g", 0, 0.5, 0.5], ["Pd", "1d", 0.5, 0, 0.5], ["Pd", "2q", 0, 0, 0.3162], ["Pd", "2r", 0, 0.5, 0.165], ["Cu", "1f", 0.5, 0.5, 0], ["Cu", "4v", 0.5, 0.2525, 0.2462]], "relaxed_in": "r²SCAN", "starting_structure": "a calculated one from the Alexandria database"}, "ground_state": {"method": "r²SCAN", "program": "our DFT code", "energy_above_hull_meV_per_atom": 73, "magnetic_order": "none"}, "notes_on_the_results": {"notes": ["By Löwdin's projections, Cu1's d orbitals hold 9.78 electrons, and dxy + dx²−y² − (dxz + dyz)/2 − dz² is −0.02, with z along the axis of Vzz; Cu2's d orbitals hold 9.78 electrons, and dxy + dx²−y² − (dxz + dyz)/2 − dz² is −0.03, with z along the axis of Vzz. These counts move charge from anions to cations, so they compare only between sites with like neighbours, and to about 0.03 electron. A positive imbalance makes Vzz more positive, but uneven p orbitals, which aren't counted, often outweigh it.", "The gradient at Pd1, Pd2 and Pd3 is what is left of large parts that cancel. In our repeats of gradients over 0.3 × 10²¹ V/m² that passed our other checks, our DFT code's and VASP's sizes differed by over a quarter at 3 of 36 sites of Pd and 12 of 55 of Pt.", "At Ba1, Ba2, Pd1, Pd2 and Pd3, a coarser mesh of k-points may change the gradient by up to a quarter, or by 0.04 × 10²¹ V/m² where it is small."]}, "run_times": {"this_property": ["Our DFT code, r²SCAN single point with electric field gradients, 2 runs (12 atoms): 17 s (432 k-points) and 28 s (880 k-points) on 16 vCPUs (Intel Xeon).", "Our DFT code, r²SCAN single point (12 atoms, 432 k-points): 32 s on 16 vCPUs (Intel Xeon).", "Together these used 21 vCPU-minutes."]}}